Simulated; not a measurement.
{"formula": "Cu2ZnGeTe4", "space_group": "I-4", "property": "electron–phonon coupling and superconductivity", "method": {"name": "An attempt at harmonic phonons and their coupling to the electrons by linear response in PBEsol, with spin–orbit coupling, and then at the isotropic Eliashberg equations, with an assumed μ* of 0.13, the conventional value (arXiv:cond-mat/9604124), which we take at the phonons' root mean square energy", "program": "dft"}, "notes": ["The second relaxation and the linear response have no dispersion forces.", "The second relaxation has no spin–orbit coupling.", "It's in PBEsol since we don't run r²SCAN's linear response with spin–orbit coupling.", "The remaining notes are on the crystal's structure and ground state.", "r²SCAN+rVV10 puts Cu's and Ag's filled d levels too high, so such a compound's gap is typically 0.6 to 1.1 eV too narrow, and can close."], "caution": "Some of these results are doubtful; see the notes after them.", "structure": {"cell": {"a": 5.991, "c": 11.923}, "sites": [["Cu", "2a", 0, 0, 0], ["Cu", "2c", 0, 0.5, 0.25], ["Zn", "2b", 0, 0, 0.5], ["Ge", "2d", 0, 0.5, 0.75], ["Te", "8g", 0.239, 0.2491, 0.1236]], "relaxed_in": "r²SCAN+rVV10", "starting_structure": "a calculated one from the Materials Project"}, "values": {"electron_phonon_coupling_lambda": null, "superconducting_temperature_K": null}, "ground_state": {"method": "r²SCAN+rVV10", "program": "dft", "energy_above_hull_meV_per_atom": 11, "magnetic_order": "none"}, "notes_on_the_results": {"notes": ["No value is given. It is a semimetal or a poor metal, with a plasma energy of 0.9 eV in PBEsol, whose few carriers depend too much on the functional and the mesh. There were 2 runs, in which the phonons' mesh, the k-points and the Fermi surface's mesh stood for supercells of the following widths. At 12, 36 and 95 Å, some phonons came out imaginary between the calculated wavevectors. At 17, 34 and 101 Å, the plasma energy was too low, and λ was 0.052.", "The run for the linear response has 3.2 times as many states at the Fermi level as the ground state's, so its coupling could be that of another state. Relaxed again, its volume is 0.7% smaller. The run's numbers follow all the same. They may be far off.", "The DFT code relaxed the crystal again in PBEsol, where its volume is 0.7% smaller. Linear response gave its harmonic phonons and their coupling to the electrons, with spin–orbit coupling, on a mesh that stands for a supercell 17 Å wide. The electrons' smearing of 0.4 eV, with which the phonons were calculated, can hide a weak charge-density wave. For the sums over the Fermi surface, the phonons and their coupling were interpolated onto a much denser mesh.", "Coupling: λ = 0.05, with 0.06 states per eV per atom at PBEsol's Fermi level. The phonons that couple have a logarithmic mean of 10.6 meV and a root mean square of 14.7 meV, so λ⟨ω²⟩ = 11 meV². That product goes inversely as the mass of the atoms that move, so it weighs light atoms most, and compares the strength of scattering only between crystals of like masses. The highest phonon is 26.8 meV.", "Phonons under 14.2 meV give half of λ. By wavevector, the 11% of the zone that couples most strongly gives half. The three lowest of the 24 branches give 20%. By the atoms that move, Cu gives 0.01, Zn gives 0.00, Ge gives 0.01 and Te gives 0.03.", "Transition: the isotropic Eliashberg equations give none down to 0.1 K with an assumed repulsion of μ* = 0.13, or even 0.10.", "The coupling makes the electrons 1 + λ = 1.05 times as heavy, and with that their heat capacity over the temperature is γ = 1.26 mJ/(mol K²) per formula unit. The bands alone give a plasma energy of E = 0.9 eV and a Fermi speed of v = 0.38 × 10⁶ m/s, in the mean over directions. With no isotropic transition, no gap, penetration depth or coherence length is given.", "With an eighth of the points on the mesh for the Fermi surface, λ comes out 1% higher. The full mesh's density of states is within 3% of the converged one. These numbers are from the run at 17, 34 and 101 Å. At q = (0.5, 0, 0.5) in the reciprocal axes of the cell that is given, where a distortion would double the primitive cell, the phonons are merely interpolated, so an instability there could be missed."], "on_the_method": {"known_error": "In our tests on 11 heavy superconductors it gave 0.4 to 3.4 times the measured transition temperatures, and typically 0.8 times. Those runs had passed the checks that this one failed."}}, "run_times": {"this_property": ["PBEsol single point, 2 runs (8 atoms): 6 s (4×4×4 k-mesh) and 20 s (432 k-points) on 4 vCPUs (AMD EPYC).", "PBEsol relaxation (8 atoms, 200 k-points, 5 steps): 14 s on 4 vCPUs (AMD EPYC).", "PBEsol+SOC DFPT electron–phonon coupling with its ground state, Boltzmann resistivity and Eliashberg equations, stopped early after an imaginary phonon (8 atoms, 243 k-points, 9-point q-mesh): 14 h on 60 vCPUs (Intel Xeon).", "PBEsol+SOC DFPT electron–phonon coupling with its ground state, Boltzmann resistivity and Eliashberg equations (8 atoms, 128 k-points, 16-point q-mesh, 3,456-point fine k- and q-mesh): 6.2 h on 60 vCPUs (Intel Xeon).", "Together these used 1189 vCPU-hours."]}}